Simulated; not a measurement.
{"material": "amorphous SiO₂/largely crystalline HfO₂ with an oxide layer of 50% Bi and 50% Zr", "family": "dipole layers between amorphous silica and largely crystalline hafnia", "design": {"dopant": "Bi", "codopant": "Zr", "share": 50}, "added_cations_1e14_per_cm2": {"Bi": 3.63, "Zr": 3.63}, "method": "Learned potentials made this structure. NEP89 quenched the two films, and PET-MAD relaxed them, and then, with every mass set to 25 u, melted the middle of the stack at 5000 K, held it at 3200 K for 4.5 ps, cooled it to 1400 K in 9 ps and then to 100 K, and relaxed it. r²SCAN at 500 eV (PAW, Γ point, dipole correction) then relaxed it for up to 12 steps, towards 0.12 eV/Å. Atoms tagged 0 stayed where the potentials put them, and those tagged 2 moved as one body. The undoped stacks' and crystalline oxides' values were calculated beforehand in the DFT code, with the same PAW files. A threshold shift is the vacuum step of a blank, which is the same stack with a layer of HfO₂, less this stack's.", "check_against_measurements": "This method missed its check: for six elements, differences between mean shifts were 0.32 V off, where 0.25 was allowed and predicting no change gives 0.44. That supports a large change's direction, and not its size. The other quantities are unchecked. No measured shift was compared for Bi. No measured shift was compared for Zr.", "limits": "There is no silicon channel, gate metal or fixed charge, and the layer was put at the interface by hand. The potentials have no explicit long-range electrostatics. PET-MAD's energies favour large dipoles more than r²SCAN's do, so it probably exaggerates differences between layers. The slab's free faces can set its gap. The melt's height is fixed by an assumed volume for each oxide, which the added thickness mostly repeats.", "note": "This is one small glass. Its step scatters from glass to glass by 0.6 to 1.2 V, depending on the layer, so only the mean of many is a prediction. A state's shares are as the DFT code divides it among the atoms, and another division would give other shares.", "zero_of_the_shifts": "The blank only adds HfO₂ to HfO₂, which should shift nothing, yet its vacuum step lies 0.26 ± 0.05 V from that of the stack with no layer, for an unknown cause. So the zero of these shifts is unsure by about that much, and those from the blank were mostly more negative than the measured ones.", "threshold_shift_of_all_cells_V": {"mean": -0.333, "standard_error": 0.068, "cells": 127, "mean_from_the_stack_with_no_layer": -0.069}, "r2SCAN": {"vacuum_step_hafnia_less_silica_eV": -1.804, "slab_gap_eV": 3.144, "highest_filled_state_shares": {"O": 0.95, "Si": 0.03, "Hf": 0.0, "Bi": 0.0, "Zr": 0.02}, "lowest_empty_state_shares": {"O": 0.39, "Si": 0.0, "Hf": 0.04, "Bi": 0.55, "Zr": 0.02}, "threshold_shift_V": -0.037, "largest_force_left_eV_per_angstrom": 0.107, "dopants": {"Bi": {"effective_coordination_number": 3.72, "oxygen_bond_angstrom": 2.227, "share_of_its_oxygens_on_Si": 0.42, "share_of_its_oxygens_on_Hf": 0.25}, "Zr": {"effective_coordination_number": 5.25, "oxygen_bond_angstrom": 2.091, "share_of_its_oxygens_on_Si": 0.43, "share_of_its_oxygens_on_Hf": 0.43}}, "Si_O_Si_bridges": 43, "oxygens_on_one_Si": 11, "O_O_bonds": 0}, "structure_from_the_learned_potentials": {"cell_angstrom": [10.5, 10.5, 30.0], "elements": "O Si O Si O O Si Si O Si O Si O O O O Si O O O O Si Si O O O Si O O O O O Si O O O O Si O O O O Si O O Si Si Si O O O Si O O Si O O O O O O Si Si O O O O O Si Si Si Si O Hf O O Hf O O O Hf Hf O O O Hf O Hf O Hf O O Hf O O O O Hf O O O O O Hf Hf O O Hf Hf O O Hf Hf O Hf O O Hf O O O O O O O O Hf O Hf O Hf O O O O O O Hf O O O Hf Hf Hf O Bi O O Zr O Bi O Zr O Bi O O Zr O O O Bi O Zr O O", "tags": "0011100001111100010101111001100101010111011010111111001101100000000000111122222221121211112122221211111121212222222221211112222111221212111121111111111111111111111111", "positions_angstrom": [[10.264, 2.8, 5.678], [2.263, 7.018, 7.223], [3.689, 5.338, 13.379], [7.083, 0.168, 12.401], [3.737, 6.732, 11.141], [3.798, 2.827, 8.468], [10.419, 5.594, 7.718], [8.931, 3.667, 6.187], [3.517, 6.931, 6.22], [7.148, 8.254, 15.869], [5.4, 1.862, 10.183], [4.096, 2.833, 10.078], [2.574, 7.302, 15.548], [3.86, 10.303, 10.516], [2.628, 7.058, 8.803], [5.298, 7.05, 8.043], [6.586, 6.3, 8.636], [8.04, 9.465, 12.896], [7.691, 7.498, 8.701], [8.814, 6.455, 10.788], [1.378, 5.684, 7.039], [9.211, 8.858, 13.821], [2.671, 0.608, 11.352], [9.147, 2.315, 10.097], [10.067, 10.078, 14.491], [4.754, 1.205, 6.526], [3.985, 2.627, 6.863], [6.546, 10.18, 10.958], [7.986, 1.519, 12.343], [5.816, 10.239, 8.497], [1.142, 0.468, 6.308], [2.83, 0.436, 12.947], [9.658, 3.0, 8.748], [1.07, 0.261, 11.104], [2.437, 2.69, 6.315], [3.867, 0.058, 15.499], [10.167, 6.987, 8.495], [7.337, 5.544, 11.594], [4.314, 4.214, 10.878], [7.754, 8.699, 17.264], [7.506, 3.908, 5.401], [1.701, 8.392, 10.8], [5.374, 0.237, 10.009], [3.308, 9.922, 7.618], [9.941, 3.444, 12.329], [5.055, 7.336, 6.456], [0.674, 9.48, 10.19], [9.052, 7.505, 9.551], [7.541, 3.93, 11.339], [6.378, 9.616, 15.418], [9.644, 8.896, 10.173], [4.42, 5.477, 11.911], [1.452, 8.335, 6.714], [1.031, 9.946, 8.715], [2.32, 6.948, 10.396], [2.839, 2.153, 10.87], [5.306, 8.948, 6.232], [1.23, 5.903, 11.001], [6.477, 5.824, 10.152], [5.923, 6.235, 5.591], [10.247, 4.506, 8.9], [1.723, 9.815, 7.293], [6.281, 4.722, 6.162], [6.855, 5.044, 7.651], [4.933, 3.802, 6.234], [8.547, 2.899, 7.57], [9.44, 5.187, 6.497], [0.447, 2.175, 8.163], [0.943, 2.064, 6.594], [4.836, 10.209, 7.191], [5.084, 9.936, 14.522], [8.639, 2.793, 11.567], [4.098, 7.719, 20.838], [0.537, 3.901, 19.148], [0.677, 6.297, 24.536], [0.672, 8.738, 24.598], [9.427, 2.351, 24.175], [2.423, 6.346, 22.577], [4.173, 6.296, 24.534], [2.424, 1.098, 22.593], [2.423, 7.592, 24.166], [4.448, 3.873, 18.699], [1.646, 2.223, 18.491], [9.423, 9.071, 22.784], [8.485, 7.955, 14.958], [5.926, 2.35, 24.175], [4.164, 10.495, 20.973], [5.92, 1.327, 20.43], [9.37, 10.463, 18.946], [2.496, 6.428, 20.495], [5.921, 6.35, 22.576], [1.357, 1.341, 15.576], [0.676, 4.933, 23.059], [2.424, 3.816, 22.778], [7.675, 8.739, 24.599], [0.674, 3.495, 24.594], [5.814, 7.904, 18.975], [9.424, 7.594, 24.168], [7.69, 2.47, 20.837], [0.84, 7.678, 20.602], [9.333, 5.188, 19.011], [0.906, 9.79, 17.133], [0.701, 5.0, 17.087], [9.495, 6.611, 20.461], [4.174, 10.185, 23.075], [9.531, 7.961, 18.941], [9.427, 6.346, 22.58], [2.323, 6.233, 17.197], [7.675, 10.186, 23.078], [5.926, 3.821, 22.78], [7.676, 1.053, 24.552], [2.425, 2.348, 24.176], [0.674, 10.185, 23.076], [9.428, 3.816, 22.776], [7.678, 4.933, 23.057], [0.678, 1.051, 24.552], [4.172, 8.737, 24.596], [9.393, 1.326, 20.461], [4.176, 1.051, 24.551], [7.696, 7.658, 20.654], [4.241, 5.182, 20.862], [7.641, 5.186, 20.971], [0.644, 2.522, 20.735], [5.925, 9.075, 22.788], [7.678, 3.496, 24.59], [5.925, 1.102, 22.593], [5.924, 7.593, 24.166], [2.773, 10.456, 18.833], [7.638, 9.084, 19.198], [0.725, 10.443, 20.796], [4.174, 4.932, 23.059], [2.423, 9.071, 22.784], [7.667, 10.46, 20.902], [9.425, 1.097, 22.594], [9.333, 2.707, 18.846], [7.672, 6.298, 24.53], [5.75, 0.359, 13.346], [2.338, 1.356, 20.417], [0.693, 5.165, 20.847], [4.024, 2.475, 20.179], [4.174, 3.494, 24.592], [7.696, 3.899, 19.415], [4.264, 9.115, 19.432], [5.907, 6.503, 20.461], [10.302, 7.928, 13.066], [9.526, 5.072, 15.749], [6.061, 5.156, 18.892], [8.35, 5.704, 12.95], [0.597, 9.182, 19.108], [4.345, 8.557, 14.013], [2.124, 9.543, 14.397], [3.96, 2.663, 17.188], [2.739, 1.182, 17.077], [2.58, 7.686, 18.65], [9.927, 0.62, 16.369], [0.465, 5.237, 14.198], [6.158, 2.663, 18.849], [4.353, 6.544, 14.867], [9.801, 3.04, 15.292], [5.92, 5.816, 12.466], [2.504, 4.949, 18.95], [0.884, 3.064, 13.874], [5.877, 10.386, 19.031], [10.235, 6.033, 12.388], [6.146, 7.012, 15.665], [3.995, 5.425, 16.656]]}, "structure_after_r2SCAN": {"cell_angstrom": [10.5, 10.5, 30.0], "elements": "O Si O Si O O Si Si O Si O Si O O O O Si O O O O Si Si O O O Si O O O O O Si O O O O Si O O O O Si O O Si Si Si O O O Si O O Si O O O O O O Si Si O O O O O Si Si Si Si O Hf O O Hf O O O Hf Hf O O O Hf O Hf O Hf O O Hf O O O O Hf O O O O O Hf Hf O O Hf Hf O O Hf Hf O Hf O O Hf O O O O O O O O Hf O Hf O Hf O O O O O O Hf O O O Hf Hf Hf O Bi O O Zr O Bi O Zr O Bi O O Zr O O O Bi O Zr O O", "tags": "0011100001111100010101111001100101010111011010111111001101100000000000111122222221121211112122221211111121212222222221211112222111221212111121111111111111111111111111", "positions_angstrom": [[10.264, 2.8, 5.678], [2.263, 7.018, 7.223], [3.735, 5.154, 13.299], [7.286, 0.143, 12.349], [3.753, 6.695, 11.139], [3.798, 2.827, 8.468], [10.419, 5.594, 7.718], [8.931, 3.667, 6.187], [3.517, 6.931, 6.22], [7.519, 8.107, 15.756], [5.458, 1.842, 10.166], [4.138, 2.785, 10.059], [3.024, 7.1, 15.433], [3.962, 10.254, 10.534], [2.628, 7.058, 8.803], [5.298, 7.05, 8.043], [6.586, 6.3, 8.636], [8.332, 9.493, 12.792], [7.691, 7.498, 8.701], [8.832, 6.436, 10.766], [1.378, 5.684, 7.039], [9.511, 8.836, 13.677], [2.76, 0.535, 11.369], [9.169, 2.313, 10.1], [10.426, 10.009, 14.369], [4.754, 1.205, 6.526], [3.985, 2.627, 6.863], [6.694, 10.191, 10.914], [8.088, 1.552, 12.358], [5.816, 10.239, 8.497], [1.142, 0.468, 6.308], [2.942, 0.306, 12.951], [9.658, 3.0, 8.748], [1.146, 0.234, 11.112], [2.437, 2.69, 6.315], [4.151, -0.218, 15.398], [10.167, 6.987, 8.495], [7.383, 5.571, 11.58], [4.376, 4.192, 10.788], [8.234, 8.518, 17.112], [7.506, 3.908, 5.401], [1.76, 8.386, 10.784], [5.458, 0.219, 10.018], [3.308, 9.922, 7.618], [10.011, 3.489, 12.304], [5.055, 7.336, 6.456], [0.714, 9.464, 10.193], [9.061, 7.51, 9.548], [7.587, 3.953, 11.346], [6.674, 9.452, 15.393], [9.678, 8.888, 10.178], [4.435, 5.409, 11.851], [1.452, 8.335, 6.714], [1.031, 9.946, 8.715], [2.338, 6.927, 10.389], [2.928, 2.095, 10.915], [5.306, 8.948, 6.232], [1.25, 5.868, 10.958], [6.471, 5.852, 10.169], [5.923, 6.235, 5.591], [10.247, 4.506, 8.9], [1.723, 9.815, 7.293], [6.281, 4.722, 6.162], [6.855, 5.044, 7.651], [4.933, 3.802, 6.234], [8.547, 2.899, 7.57], [9.44, 5.187, 6.497], [0.447, 2.175, 8.163], [0.943, 2.064, 6.594], [4.836, 10.209, 7.191], [5.4, 9.721, 14.453], [8.698, 2.826, 11.564], [4.662, 7.404, 20.657], [1.107, 3.606, 19.021], [1.249, 5.969, 24.367], [1.244, 8.41, 24.428], [9.998, 2.022, 24.005], [2.994, 6.018, 22.408], [4.744, 5.968, 24.365], [2.996, 0.77, 22.424], [2.995, 7.264, 23.997], [4.994, 3.535, 18.618], [2.194, 1.949, 18.428], [9.995, 8.743, 22.615], [8.809, 7.897, 14.782], [6.498, 2.022, 24.006], [4.722, 10.16, 20.803], [6.479, 0.999, 20.274], [9.943, 10.167, 18.79], [3.06, 6.139, 20.32], [6.492, 6.022, 22.407], [1.713, 1.328, 15.562], [1.248, 4.605, 22.89], [2.996, 3.488, 22.608], [8.246, 8.411, 24.43], [1.246, 3.167, 24.424], [6.388, 7.597, 18.828], [9.995, 7.266, 23.998], [8.26, 2.151, 20.68], [1.398, 7.381, 20.407], [9.88, 4.888, 18.837], [1.407, 9.602, 16.917], [1.23, 4.706, 16.947], [10.06, 6.312, 20.285], [4.746, 9.857, 22.906], [10.09, 7.652, 18.739], [9.998, 6.018, 22.411], [2.871, 5.94, 17.008], [8.247, 9.858, 22.908], [6.497, 3.493, 22.611], [8.247, 0.725, 24.383], [2.996, 2.02, 24.006], [1.246, 9.857, 22.907], [10.0, 3.488, 22.606], [8.249, 4.605, 22.887], [1.249, 0.723, 24.383], [4.744, 8.409, 24.426], [9.969, 1.023, 20.311], [4.747, 0.723, 24.382], [8.272, 7.337, 20.492], [4.807, 4.858, 20.688], [8.202, 4.865, 20.802], [1.192, 2.22, 20.628], [6.497, 8.747, 22.618], [8.249, 3.167, 24.421], [6.496, 0.774, 22.424], [6.495, 7.265, 23.997], [3.298, 10.154, 18.666], [8.2, 8.783, 19.055], [1.292, 10.122, 20.623], [4.746, 4.604, 22.889], [2.995, 8.743, 22.615], [8.238, 10.141, 20.74], [9.997, 0.769, 22.425], [9.907, 2.399, 18.688], [8.244, 5.97, 24.361], [5.99, 0.241, 13.341], [2.889, 1.035, 20.272], [1.256, 4.869, 20.687], [4.594, 2.147, 20.083], [4.745, 3.166, 24.422], [8.25, 3.575, 19.26], [4.814, 8.807, 19.248], [6.474, 6.186, 20.288], [10.544, 7.856, 12.913], [9.91, 4.903, 15.866], [6.612, 4.836, 18.724], [8.377, 5.753, 12.932], [1.16, 8.89, 18.905], [4.734, 8.353, 13.868], [2.396, 9.254, 14.324], [4.466, 2.373, 17.097], [3.176, 0.94, 16.919], [3.148, 7.395, 18.476], [10.345, 0.497, 16.302], [0.634, 5.137, 14.149], [6.708, 2.34, 18.716], [4.807, 6.335, 14.634], [10.055, 2.899, 15.258], [5.927, 5.8, 12.486], [3.067, 4.658, 18.786], [1.062, 2.978, 13.757], [6.435, 10.078, 18.875], [10.275, 5.926, 12.369], [6.547, 6.845, 15.562], [4.49, 5.166, 16.364]]}, "run_times": ["melt and quench of 2 cells with the learned potential PET-MAD, 64 runs (166 atoms): 2,964 to 5,564 s each on 4 vCPUs (AMD EPYC).", "r²SCAN relaxation, 128 runs (166 atoms): 110 to 725 s each on 16 vCPUs (AMD EPYC, Intel Xeon).", "HSE06 single point, 4 runs (166 atoms): 494 to 808 s each on 16 vCPUs (AMD EPYC, Intel Xeon)."]}